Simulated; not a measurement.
{"formula": "W3O8", "space_group": "Pbam", "property": "electric field gradients and quadrupole couplings", "method": {"name": "r²SCAN+U (U = 3 eV on W)", "program": "dft", "known_error": "In our tests on 74 crystals, none a known magnet or with a U, 83 quadrupole couplings lay typically 10% from the measured ones, but small ones can be far off, and in four salts with nearly degenerate d orbitals Fe's Mössbauer splittings were mostly 1.6 to 3 times too large."}, "notes": ["The gradients are for atoms at rest. Vzz is the tensor's principal value of largest size. A coupling is the size of eQVzz/h, for the isotope's tabulated quadrupole moment Q (Stone, IAEA, INDC(NDS)-0833, 2021). A site's number counts its element's sites in the structure's order.", "Spin–orbit coupling is left out, which can move the gradients at and beside W. In our tests it moved some heavy elements' by next to nothing, and Bi's in Bi₂Se₃ by over half.", "We haven't compared a gradient at W1, W2 and W3 with measurement, so the known error doesn't cover it.", "The gradients are those of the magnetic state, whose order, uneven filling of the orbitals or slight distortion can give a site a gradient or an asymmetry that the structure's symmetry forbids. Where it makes a site's atoms differ, the largest is given. An NQR line leaves out the hyperfine field of that order, which would split it.", "The remaining notes are on the crystal's structure and ground state.", "A real form can lie above another if it is made at high pressure or temperature. DFT can also misrank two forms, as r²SCAN puts rutile above anatase, and hcp Co above bcc.", "The magnetic orders were compared without spin–orbit coupling, which is strong on W, and can change which is lowest.", "r²SCAN+U can choose the wrong magnetic order, or give one to a crystal that really has none.", "A U can give moments to a compound with one d electron that really has none, as it does the metal SrVO₃, and VO₂, whose ions really pair."], "caution": "Some of these results are doubtful; see the notes after them.", "values": {"sites": {"W1": {"Vzz_1e21_V_per_m2": 38.6, "asymmetry": 0.49}, "W2": {"Vzz_1e21_V_per_m2": -23.8, "asymmetry": 0.68}, "W3": {"Vzz_1e21_V_per_m2": -21.8, "asymmetry": 0.78}, "O1": {"Vzz_1e21_V_per_m2": 3.5, "asymmetry": 0.54, "Vzz_axis": "towards a neighbouring W", "isotope": "17O", "quadrupole_coupling_size_MHz": 2.16, "highest_NQR_line_MHz": 0.618}, "O2": {"Vzz_1e21_V_per_m2": 5.09, "asymmetry": 0.91, "Vzz_axis": "towards a neighbouring W", "isotope": "17O", "quadrupole_coupling_size_MHz": 3.15, "highest_NQR_line_MHz": 0.846}, "O3": {"Vzz_1e21_V_per_m2": 4.45, "asymmetry": 0.05, "Vzz_axis": "towards a neighbouring W", "isotope": "17O", "quadrupole_coupling_size_MHz": 2.75, "highest_NQR_line_MHz": 0.826}, "O4": {"Vzz_1e21_V_per_m2": -7.67, "asymmetry": 0.31, "Vzz_axis": "along c", "isotope": "17O", "quadrupole_coupling_size_MHz": 4.75, "highest_NQR_line_MHz": 1.4}, "O5": {"Vzz_1e21_V_per_m2": -3.42, "asymmetry": 0.63, "Vzz_axis": "along c", "isotope": "17O", "quadrupole_coupling_size_MHz": 2.12, "highest_NQR_line_MHz": 0.596}, "O6": {"Vzz_1e21_V_per_m2": -3.48, "asymmetry": 0.42, "Vzz_axis": "at 88° to its shortest bond (to W)", "isotope": "17O", "quadrupole_coupling_size_MHz": 2.16, "highest_NQR_line_MHz": 0.626}, "O7": {"Vzz_1e21_V_per_m2": -1.13, "asymmetry": 0.82, "Vzz_axis": "at 90° to its shortest bond (to W)", "isotope": "17O", "quadrupole_coupling_size_MHz": 0.7, "highest_NQR_line_MHz": 0.19}, "O8": {"Vzz_1e21_V_per_m2": 3.98, "asymmetry": 0.23, "Vzz_axis": "along c (towards a neighbouring W)", "isotope": "17O", "quadrupole_coupling_size_MHz": 2.46, "highest_NQR_line_MHz": 0.731}}}, "structure": {"cell": {"a": 10.375, "b": 14.235, "c": 3.787}, "sites": [["W", "4g", 0.0299, 0.112, 0], ["W", "4g", 0.1264, 0.6688, 0], ["W", "4g", 0.212, 0.4149, 0], ["O", "4g", 0.0659, 0.3453, 0], ["O", "4g", 0.1134, 0.9883, 0], ["O", "4g", 0.1377, 0.5292, 0], ["O", "4g", 0.1322, 0.8151, 0], ["O", "4g", 0.183, 0.1716, 0], ["O", "4h", 0.0236, 0.1134, 0.5], ["O", "4h", 0.1248, 0.6707, 0.5], ["O", "4h", 0.227, 0.4089, 0.5]], "relaxed_in": "r²SCAN+U (U = 3 eV on W)", "starting_structure": "a calculated one from the Materials Project"}, "ground_state": {"method": "r²SCAN+U", "program": "dft", "energy_above_hull_meV_per_atom": 25, "magnetic_order": "antiferromagnetic"}, "notes_on_the_results": {"notes": ["By Löwdin's projections, O2's p orbital along the axis of Vzz holds 1.59 electrons, and the two across it 1.70 each on average; O3's p orbital along the axis of Vzz holds 1.54 electrons, and the two across it 1.65 each on average; O4's p orbital along the axis of Vzz holds 1.76 electrons, and the two across it 1.62 each on average. These counts move charge from anions to cations, so they compare only between sites with like neighbours, and to about 0.03 electron. In our tests an imbalance of under 0.2 electron followed the gradient poorly.", "At W1, W2 and W3, a coarser mesh of k-points may change the gradient by up to a quarter, or by 0.04 × 10²¹ V/m² where it is small.", "Where the asymmetry is near 1, Vzz's sign and axis say little.", "The remaining notes are on the crystal's structure and ground state.", "One compound that might be among its lowest competing phases, W₈O₂₁ (from the Materials Project, space group Pbam, with 116 atoms in its primitive cell), went uncalculated, so the energy above the hull may be too low.", "Another structure of this formula, one from the Materials Project in space group Cmmm, lies 11 meV per atom below the crystal.", "The electrons with a U may settle in several states, and this is the lowest that a search found in this cell.", "The crystal comes out as a metal with its U, which suits insulators: a U favours moments, and an order of charges or orbitals that would open a gap can be missed.", "A U works against bonds between atoms of Mo or W, and favours moments in their place: in our tests with r²SCAN, it removed the pairs of MoO₂'s measured structure, and took the real La₂Mo₂O₇ from 9 to 67 meV per atom above the hull. Here such atoms have moments and lie near enough to bond, so those moments, the structure and any gap may be false, and the crystal may seem more stable than it is."]}, "run_times": {"this_property": ["r²SCAN+U single point with electric field gradients, 2 runs (44 atoms, spin-polarised): 2.0 min (96 k-points) and 4.3 min (192 k-points) on 16 vCPUs (AMD EPYC).", "r²SCAN+U single point (44 atoms, 168 k-points, spin-polarised): 2.4 min on 16 vCPUs (AMD EPYC).", "Together these used 2.3 vCPU-hours."]}}